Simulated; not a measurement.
{"material": "amorphous Ga₀.₇Y₀.₃O₁.₅ on GaN", "family": "amorphous insulators on GaN and silicon carbide", "design": {"channel": "GaN", "host": "Ga", "guest": "Y", "share": 0.3, "nitrogen": 0}, "what": "one periodic stack of amorphous Ga₀.₇Y₀.₃O₁.₅ and GaN(0001), with two interfaces", "formula": "Ga155Y15H18N120O84", "method": "Quenched from the melt with the learned potential PET-MAD, and partly relaxed in r²SCAN with the channel's inner planes held. The barriers use this stack's line-up, HSE06 edges for the channel, and dielectric-dependent PBE0 edges for the vibrating glass. The channel is two mirrored halves, whose backs are capped with hydrogen and face each other across a gap.", "check_against_measurements": {"summary": "Barriers for holes were compared with 18 photoemission values from three groups, mostly of simple oxides on GaN. A change of insulator within one group's values was 0.63 eV off, against 1.03 eV for predicting no change, but among the metal oxides alone it was hardly better than predicting no change. Barriers for electrons failed the same check (1.6 eV off, no better than no change), and oxynitrides, the interface's own dipole and the other properties are unchecked.", "properties": {"barrier for holes": {"bar": "missed, with an error in a change of 0.63 eV, where 0.5 was allowed and predicting no change gives 1.03", "least_change_taken_as_resolved": "0.65 eV"}}, "failed": {"barrier for electrons": "an error in a change of 1.63 eV, against a bar of 0.50 and 1.60 for predicting no change"}}, "known_limit": "Against 12 measured cases on GaN and SiC, ten of this method's conduction edges were within about 0.8 eV, as often high as low. MgO's was about 3 eV too low, and that of an oxide of Al and Ti 1.5 eV too high. So a change in the barrier for electrons between insulators was no better than predicting none.", "caveats": ["By our own rule, a cell is partly crystallised if its cations' strongest Bragg peak is over half a perfect crystal's. Glassy ones have 0.15 to 0.4 of it, and some lie between.", "The hybrid's gaps of these glasses can miss those of real films by about 2 eV either way. Silica's is 9.9 eV against a measured 8.9 (Afanas'ev and Stesmans, 2000), and MgO's barriers on GaN are 2.3 eV for holes and 0.1 for electrons, against a measured 1.2 and 2.8 (Supardan and colleagues, 2019)."], "against_photoemission": "This very pair wasn't compared. In the check's Ga₂O₃ on GaN, the insulator's conduction edge over the channel's valence edge is 0.38 eV below one group's measured value, and the barrier for holes is within 0.1 eV of one group's measured value. This design may miss by another amount.", "quench_ps": 13.8, "partly_crystallised": false, "strongest_bragg_peak_of_the_cations": 0.165, "barriers_ev": {"electrons": 1.296, "holes": 0.76}, "r2scan_gap_at_one_k_point_ev": 2.196, "largest_force_left_ev_angstrom": 0.162, "structure_from_learned_potential": {"lattice_angstrom": [[9.567, 5.524, 0.0], [-9.567, 5.524, 0.0], [0.0, 0.0, 47.398]], "sites_fractional": [["Ga", 1.0, 0.4956, 0.5914], ["Ga", 0.1629, 0.8294, 0.5913], ["Ga", 0.9959, 0.9971, 0.5941], ["Ga", 0.1698, 0.3327, 0.5924], ["Ga", 0.3335, 0.6673, 0.5885], ["Ga", 0.3344, 0.1687, 0.5945], ["Ga", 0.5011, 0.4976, 0.588], ["Ga", 0.667, 0.8284, 0.5929], ["Ga", 0.5003, 0.9941, 0.5888], ["Ga", 0.6645, 0.3272, 0.5915], ["Ga", 0.8309, 0.663, 0.5927], ["Ga", 0.8339, 0.1655, 0.5918], ["N", 0.1634, 0.6643, 0.5773], ["N", 0.3305, 0.9998, 0.5795], ["N", 0.1659, 0.164, 0.58], ["N", 0.3322, 0.4971, 0.5775], ["N", 0.5039, 0.8283, 0.5764], ["N", 0.4985, 0.3285, 0.5777], ["N", 0.6687, 0.6642, 0.5776], ["N", 0.8321, 0.9982, 0.579], ["N", 0.6679, 0.1639, 0.5776], ["N", 0.8322, 0.4961, 0.5789], ["N", 0.9972, 0.8315, 0.5793], ["N", 0.003, 0.3312, 0.5787], ["Ga", 0.1657, 0.6664, 0.5366], ["Ga", 0.3325, 0.0006, 0.5376], ["Ga", 0.1666, 0.166, 0.5381], ["Ga", 0.3325, 0.499, 0.5365], ["Ga", 0.5015, 0.8327, 0.5362], ["Ga", 0.4995, 0.3316, 0.5368], ["Ga", 0.6678, 0.6674, 0.5368], ["Ga", 0.8332, 0.9996, 0.5378], ["Ga", 0.6676, 0.1668, 0.5368], ["Ga", 0.833, 0.4997, 0.5375], ["Ga", 0.9992, 0.8334, 0.5377], ["Ga", 0.0005, 0.333, 0.5373], ["N", 0.0, 0.5, 0.5237], ["N", 0.1667, 0.8333, 0.5237], ["N", 0.0, 0.0, 0.5237], ["N", 0.1667, 0.3333, 0.5237], ["N", 0.3333, 0.6667, 0.5237], ["N", 0.3333, 0.1667, 0.5237], ["N", 0.5, 0.5, 0.5237], ["N", 0.6667, 0.8333, 0.5237], ["N", 0.5, 0.0, 0.5237], ["N", 0.6667, 0.3333, 0.5237], ["N", 0.8333, 0.6667, 0.5237], ["N", 0.8333, 0.1667, 0.5237], ["Ga", 0.0, 0.5, 0.4824], ["Ga", 0.1667, 0.8333, 0.4824], ["Ga", 0.0, 0.0, 0.4824], ["Ga", 0.1667, 0.3333, 0.4824], ["Ga", 0.3333, 0.6667, 0.4824], ["Ga", 0.3333, 0.1667, 0.4824], ["Ga", 0.5, 0.5, 0.4824], ["Ga", 0.6667, 0.8333, 0.4824], ["Ga", 0.5, 0.0, 0.4824], ["Ga", 0.6667, 0.3333, 0.4824], ["Ga", 0.8333, 0.6667, 0.4824], ["Ga", 0.8333, 0.1667, 0.4824], ["N", 0.1667, 0.6667, 0.4689], ["N", 0.3333, 1.0, 0.4689], ["N", 0.1667, 0.1667, 0.4689], ["N", 0.3333, 0.5, 0.4689], ["N", 0.5, 0.8333, 0.4689], ["N", 0.5, 0.3333, 0.4689], ["N", 0.6667, 0.6667, 0.4689], ["N", 0.8333, 1.0, 0.4689], ["N", 0.6667, 0.1667, 0.4689], ["N", 0.8333, 0.5, 0.4689], ["N", 0.0, 0.8333, 0.4689], ["N", 1.0, 0.3333, 0.4689], ["Ga", 0.1667, 0.6667, 0.4276], ["Ga", 0.3333, 1.0, 0.4276], ["Ga", 0.1667, 0.1667, 0.4276], ["Ga", 0.3333, 0.5, 0.4276], ["Ga", 0.5, 0.8333, 0.4276], ["Ga", 0.5, 0.3333, 0.4276], ["Ga", 0.6667, 0.6667, 0.4276], ["Ga", 0.8333, 1.0, 0.4276], ["Ga", 0.6667, 0.1667, 0.4276], ["Ga", 0.8333, 0.5, 0.4276], ["Ga", 0.0, 0.8333, 0.4276], ["Ga", 1.0, 0.3333, 0.4276], ["N", 0.0, 0.5, 0.4141], ["N", 0.1667, 0.8333, 0.4141], ["N", 0.0, 0.0, 0.4141], ["N", 0.1667, 0.3333, 0.4141], ["N", 0.3333, 0.6667, 0.4141], ["N", 0.3333, 0.1667, 0.4141], ["N", 0.5, 0.5, 0.4141], ["N", 0.6667, 0.8333, 0.4141], ["N", 0.5, 0.0, 0.4141], ["N", 0.6667, 0.3333, 0.4141], ["N", 0.8333, 0.6667, 0.4141], ["N", 0.8333, 0.1667, 0.4141], ["Ga", 0.0, 0.5, 0.3728], ["Ga", 0.1667, 0.8333, 0.3728], ["Ga", 0.0, 0.0, 0.3728], ["Ga", 0.1667, 0.3333, 0.3728], ["Ga", 0.3333, 0.6667, 0.3728], ["Ga", 0.3333, 0.1667, 0.3728], ["Ga", 0.5, 0.5, 0.3728], ["Ga", 0.6667, 0.8333, 0.3728], ["Ga", 0.5, 0.0, 0.3728], ["Ga", 0.6667, 0.3333, 0.3728], ["Ga", 0.8333, 0.6667, 0.3728], ["Ga", 0.8333, 0.1667, 0.3728], ["N", 0.1667, 0.6667, 0.3593], ["N", 0.3333, 1.0, 0.3593], ["N", 0.1667, 0.1667, 0.3593], ["N", 0.3333, 0.5, 0.3593], ["N", 0.5, 0.8333, 0.3593], ["N", 0.5, 0.3333, 0.3593], ["N", 0.6667, 0.6667, 0.3593], ["N", 0.8333, 1.0, 0.3593], ["N", 0.6667, 0.1667, 0.3593], ["N", 0.8333, 0.5, 0.3593], ["N", 0.0, 0.8333, 0.3593], ["N", 1.0, 0.3333, 0.3593], ["H", 0.3333, 1.0, 0.3378], ["H", 0.1667, 0.1667, 0.3378], ["H", 0.3333, 0.5, 0.3378], ["H", 0.5, 0.8333, 0.3378], ["H", 0.6667, 0.6667, 0.3378], ["H", 0.6667, 0.1667, 0.3378], ["H", 0.8333, 0.5, 0.3378], ["H", 0.0, 0.8333, 0.3378], ["H", 1.0, 0.3333, 0.3378], ["Ga", 0.0018, 0.5036, 0.9997], ["Ga", 0.17, 0.835, 0.9988], ["Ga", 0.0039, 0.005, 0.0023], ["Ga", 0.1688, 0.3334, 0.0014], ["Ga", 0.3317, 0.6643, 0.9969], ["Ga", 0.3358, 0.1667, 0.0015], ["Ga", 0.4983, 0.5093, 0.0015], ["Ga", 0.6704, 0.8374, 0.9969], ["Ga", 0.5033, 0.0007, 0.0018], ["Ga", 0.6672, 0.3359, 0.0012], ["Ga", 0.8333, 0.67, 0.9994], ["Ga", 0.8351, 0.1708, 0.0004], ["N", 0.1688, 0.6689, 0.0124], ["N", 0.3342, 0.9993, 0.014], ["N", 0.1704, 0.1685, 0.0148], ["N", 0.3292, 0.5026, 0.0144], ["N", 0.5002, 0.829, 0.0117], ["N", 0.4998, 0.3381, 0.0131], ["N", 0.6701, 0.6736, 0.0138], ["N", 0.8346, 0.0032, 0.0135], ["N", 0.6674, 0.1696, 0.0146], ["N", 0.8361, 0.5047, 0.0134], ["N", 0.0035, 0.8349, 0.0127], ["N", 0.0032, 0.3377, 0.0133], ["Ga", 0.1676, 0.667, 0.0541], ["Ga", 0.333, 0.9993, 0.055], ["Ga", 0.1672, 0.167, 0.0556], ["Ga", 0.3327, 0.501, 0.055], ["Ga", 0.5001, 0.8313, 0.0538], ["Ga", 0.5002, 0.3342, 0.0548], ["Ga", 0.6679, 0.6686, 0.0546], ["Ga", 0.8325, 0.9998, 0.0546], ["Ga", 0.667, 0.1671, 0.0552], ["Ga", 0.8342, 0.5012, 0.0547], ["Ga", 0.0006, 0.8328, 0.0545], ["Ga", 0.0004, 0.3341, 0.0547], ["N", 0.0, 0.5, 0.0683], ["N", 0.1667, 0.8333, 0.0683], ["N", 0.0, 0.0, 0.0683], ["N", 0.1667, 0.3333, 0.0683], ["N", 0.3333, 0.6667, 0.0683], ["N", 0.3333, 0.1667, 0.0683], ["N", 0.5, 0.5, 0.0683], ["N", 0.6667, 0.8333, 0.0683], ["N", 0.5, 0.0, 0.0683], ["N", 0.6667, 0.3333, 0.0683], ["N", 0.8333, 0.6667, 0.0683], ["N", 0.8333, 0.1667, 0.0683], ["Ga", 0.0, 0.5, 0.1096], ["Ga", 0.1667, 0.8333, 0.1096], ["Ga", 0.0, 0.0, 0.1096], ["Ga", 0.1667, 0.3333, 0.1096], ["Ga", 0.3333, 0.6667, 0.1096], ["Ga", 0.3333, 0.1667, 0.1096], ["Ga", 0.5, 0.5, 0.1096], ["Ga", 0.6667, 0.8333, 0.1096], ["Ga", 0.5, 0.0, 0.1096], ["Ga", 0.6667, 0.3333, 0.1096], ["Ga", 0.8333, 0.6667, 0.1096], ["Ga", 0.8333, 0.1667, 0.1096], ["N", 0.1667, 0.6667, 0.1231], ["N", 0.3333, 1.0, 0.1231], ["N", 0.1667, 0.1667, 0.1231], ["N", 0.3333, 0.5, 0.1231], ["N", 0.5, 0.8333, 0.1231], ["N", 0.5, 0.3333, 0.1231], ["N", 0.6667, 0.6667, 0.1231], ["N", 0.8333, 1.0, 0.1231], ["N", 0.6667, 0.1667, 0.1231], ["N", 0.8333, 0.5, 0.1231], ["N", 0.0, 0.8333, 0.1231], ["N", 1.0, 0.3333, 0.1231], ["Ga", 0.1667, 0.6667, 0.1644], ["Ga", 0.3333, 1.0, 0.1644], ["Ga", 0.1667, 0.1667, 0.1644], ["Ga", 0.3333, 0.5, 0.1644], ["Ga", 0.5, 0.8333, 0.1644], ["Ga", 0.5, 0.3333, 0.1644], ["Ga", 0.6667, 0.6667, 0.1644], ["Ga", 0.8333, 1.0, 0.1644], ["Ga", 0.6667, 0.1667, 0.1644], ["Ga", 0.8333, 0.5, 0.1644], ["Ga", 0.0, 0.8333, 0.1644], ["Ga", 1.0, 0.3333, 0.1644], ["N", 0.0, 0.5, 0.1779], ["N", 0.1667, 0.8333, 0.1779], ["N", 0.0, 0.0, 0.1779], ["N", 0.1667, 0.3333, 0.1779], ["N", 0.3333, 0.6667, 0.1779], ["N", 0.3333, 0.1667, 0.1779], ["N", 0.5, 0.5, 0.1779], ["N", 0.6667, 0.8333, 0.1779], ["N", 0.5, 0.0, 0.1779], ["N", 0.6667, 0.3333, 0.1779], ["N", 0.8333, 0.6667, 0.1779], ["N", 0.8333, 0.1667, 0.1779], ["Ga", 0.0, 0.5, 0.2192], ["Ga", 0.1667, 0.8333, 0.2192], ["Ga", 0.0, 0.0, 0.2192], ["Ga", 0.1667, 0.3333, 0.2192], ["Ga", 0.3333, 0.6667, 0.2192], ["Ga", 0.3333, 0.1667, 0.2192], ["Ga", 0.5, 0.5, 0.2192], ["Ga", 0.6667, 0.8333, 0.2192], ["Ga", 0.5, 0.0, 0.2192], ["Ga", 0.6667, 0.3333, 0.2192], ["Ga", 0.8333, 0.6667, 0.2192], ["Ga", 0.8333, 0.1667, 0.2192], ["N", 0.1667, 0.6667, 0.2327], ["N", 0.3333, 1.0, 0.2327], ["N", 0.1667, 0.1667, 0.2327], ["N", 0.3333, 0.5, 0.2327], ["N", 0.5, 0.8333, 0.2327], ["N", 0.5, 0.3333, 0.2327], ["N", 0.6667, 0.6667, 0.2327], ["N", 0.8333, 1.0, 0.2327], ["N", 0.6667, 0.1667, 0.2327], ["N", 0.8333, 0.5, 0.2327], ["N", 0.0, 0.8333, 0.2327], ["N", 1.0, 0.3333, 0.2327], ["H", 0.3333, 1.0, 0.2542], ["H", 0.1667, 0.1667, 0.2542], ["H", 0.3333, 0.5, 0.2542], ["H", 0.5, 0.8333, 0.2542], ["H", 0.6667, 0.6667, 0.2542], ["H", 0.6667, 0.1667, 0.2542], ["H", 0.8333, 0.5, 0.2542], ["H", 0.0, 0.8333, 0.2542], ["H", 1.0, 0.3333, 0.2542], ["O", 0.7284, 0.4825, 0.7664], ["O", 0.2879, 0.6258, 0.957], ["O", 0.41, 0.0063, 0.6697], ["O", 0.0181, 0.0155, 0.9628], ["O", 0.6295, 0.4764, 0.6736], ["O", 0.7704, 0.2827, 0.6886], ["O", 0.5009, 0.9996, 0.9634], ["Ga", 0.0031, 0.3247, 0.6496], ["Ga", 0.1502, 0.5946, 0.6952], ["O", 0.5265, 0.8435, 0.7754], ["Ga", 0.3037, 0.3512, 0.8893], ["O", 0.195, 0.1576, 0.9078], ["Ga", 0.8335, 0.3523, 0.9464], ["O", 0.1959, 0.4264, 0.9084], ["O", 0.4911, 0.628, 0.6708], ["O", 0.8413, 0.1824, 0.631], ["Ga", 0.8402, 0.6969, 0.7628], ["O", 0.7829, 0.0412, 0.7326], ["O", 0.0865, 0.2658, 0.7419], ["Y", 0.298, 0.4549, 0.8269], ["Ga", 0.033, 0.044, 0.8886], ["Ga", 0.4027, 0.2307, 0.7344], ["Ga", 0.2435, 0.3768, 0.7611], ["Ga", 0.995, 0.9006, 0.8205], ["O", 0.8351, 0.6479, 0.6323], ["Y", 0.9367, 0.105, 0.7727], ["O", 0.5011, 0.7712, 0.7234], ["Y", 0.7245, 0.8239, 0.7241], ["O", 0.9203, 0.4479, 0.7379], ["O", 0.6049, 0.9606, 0.8893], ["O", 0.6263, 0.2911, 0.6294], ["O", 0.3311, 0.6689, 0.6271], ["O", 0.3552, 0.9475, 0.7324], ["O", 0.9946, 0.4856, 0.6311], ["Ga", 0.4668, 0.0023, 0.8781], ["Y", 0.6655, 0.0423, 0.9318], ["Ga", 0.1505, 0.6575, 0.9394], ["Y", 0.7342, 0.4307, 0.7133], ["Ga", 0.2746, 0.1586, 0.7943], ["O", 0.2597, 0.0974, 0.7569], ["O", 0.4233, 0.4187, 0.9196], ["O", 0.435, 0.4384, 0.8604], ["Y", 0.5857, 0.0482, 0.7532], ["O", 0.9851, 0.5273, 0.7917], ["O", 0.8751, 0.8892, 0.7602], ["Ga", 0.9902, 0.7724, 0.7072], ["Ga", 0.6808, 0.6577, 0.6564], ["O", 0.7577, 0.528, 0.8499], ["Ga", 0.3335, 0.8442, 0.6451], ["O", 0.1201, 0.6847, 0.9029], ["O", 0.9214, 0.1252, 0.8879], ["O", 0.6425, 0.6561, 0.7609], ["O", 0.8318, 0.1968, 0.9627], ["Ga", 0.3215, 0.4823, 0.942], ["Y", 0.1542, 0.124, 0.6652], ["Ga", 0.3115, 0.0047, 0.6998], ["O", 0.496, 0.4956, 0.6274], ["O", 0.2492, 0.7653, 0.7767], ["O", 0.3188, 0.1353, 0.9621], ["O", 0.0491, 0.7658, 0.7467], ["Y", 0.6313, 0.4978, 0.9383], ["O", 0.9685, 0.4157, 0.867], ["O", 0.0301, 0.6862, 0.8467], ["O", 0.0076, 0.6371, 0.6848], ["Ga", 0.3516, 0.9991, 0.9456], ["O", 0.8174, 0.6887, 0.9606], ["Ga", 0.2248, 0.9127, 0.7628], ["O", 0.4135, 0.3867, 0.7512], ["O", 0.654, 0.9459, 0.6754], ["O", 0.9192, 0.8812, 0.9107], ["Ga", 0.5151, 0.3503, 0.6464], ["O", 0.7016, 0.8117, 0.6303], ["Ga", 0.6108, 0.5622, 0.8497], ["O", 0.7104, 0.8831, 0.9581], ["O", 0.336, 0.1894, 0.6978], ["Y", 0.3917, 0.8393, 0.8165], ["Ga", 0.5635, 0.2111, 0.8174], ["Ga", 0.8939, 0.5674, 0.8212], ["O", 0.7673, 0.5149, 0.9052], ["O", 0.7984, 0.2016, 0.7716], ["O", 0.6815, 0.3591, 0.9626], ["O", 0.8082, 0.8119, 0.6798], ["O", 0.585, 0.8609, 0.8309], ["O", 0.8763, 0.9777, 0.8147], ["Ga", 0.0756, 0.6091, 0.7583], ["Ga", 0.5595, 0.4743, 0.779], ["O", 0.32, 0.8711, 0.8583], ["Y", 0.6389, 0.1279, 0.6575], ["O", 0.4865, 0.0556, 0.7947], ["O", 0.1678, 0.295, 0.8598], ["O", 0.1202, 0.9335, 0.6911], ["O", 0.1671, 0.9698, 0.8028], ["Ga", 0.8256, 0.9616, 0.6563], ["O", 0.1816, 0.2608, 0.7948], ["O", 0.3379, 0.204, 0.634], ["O", 0.3139, 0.5469, 0.7778], ["O", 0.5597, 0.1649, 0.8554], ["O", 0.1953, 0.8302, 0.9587], ["O", 0.4403, 0.0556, 0.9128], ["O", 0.7164, 0.7321, 0.8663], ["O", 0.877, 0.7195, 0.8033], ["O", 0.994, 0.5122, 0.9592], ["Ga", 0.8605, 0.8628, 0.9467], ["O", 0.5479, 0.5678, 0.8126], ["O", 0.1968, 0.3199, 0.9629], ["O", 0.9642, 0.1437, 0.6748], ["O", 0.5718, 0.2384, 0.7345], ["O", 0.4572, 0.2906, 0.803], ["O", 0.7485, 0.3517, 0.8143], ["O", 0.7678, 0.2566, 0.914], ["Ga", 0.175, 0.6784, 0.8652], ["Y", 0.7545, 0.3503, 0.8747], ["Ga", 0.9885, 0.64, 0.6456], ["Ga", 0.0432, 0.3214, 0.8825], ["Ga", 0.3738, 0.7063, 0.7543], ["Y", 0.9213, 0.2528, 0.7137], ["O", 0.2637, 0.6191, 0.8403], ["O", 0.1556, 0.7992, 0.631], ["Ga", 0.8202, 0.3756, 0.7767], ["Y", 0.9062, 0.7083, 0.8821], ["O", 0.0108, 0.9289, 0.859], ["O", 0.9953, 0.0062, 0.6328], ["Y", 0.6726, 0.7927, 0.7977], ["O", 0.1837, 0.3602, 0.6334], ["O", 0.2032, 0.6089, 0.7321], ["O", 0.0881, 0.4186, 0.6828], ["O", 0.8161, 0.6672, 0.7216], ["Ga", 0.1788, 0.1608, 0.9462], ["Ga", 0.4907, 0.7835, 0.6854], ["O", 0.4975, 0.9598, 0.6259], ["Ga", 0.3579, 0.5338, 0.643], ["O", 0.3067, 0.7379, 0.6781], ["O", 0.4928, 0.5538, 0.9647], ["Y", 0.7482, 0.9389, 0.8611]]}, "structure_after_r2scan": {"lattice_angstrom": [[9.567, 5.524, 0.0], [-9.567, 5.524, 0.0], [0.0, 0.0, 47.398]], "sites_fractional": [["Ga", 0.9995, 0.4949, 0.5915], ["Ga", 0.1629, 0.8294, 0.5913], ["Ga", 0.9961, 0.9972, 0.5945], ["Ga", 0.1691, 0.3326, 0.593], ["Ga", 0.3334, 0.6672, 0.5887], ["Ga", 0.334, 0.1688, 0.5947], ["Ga", 0.5007, 0.4978, 0.5884], ["Ga", 0.6673, 0.8285, 0.5933], ["Ga", 0.4994, 0.9936, 0.5893], ["Ga", 0.6639, 0.3264, 0.5921], ["Ga", 0.8303, 0.6625, 0.5926], ["Ga", 0.8329, 0.1651, 0.5922], ["N", 0.1633, 0.6639, 0.5774], ["N", 0.3302, 0.9999, 0.5795], ["N", 0.1658, 0.1645, 0.5802], ["N", 0.3315, 0.4965, 0.5778], ["N", 0.5039, 0.8286, 0.5767], ["N", 0.4985, 0.3289, 0.578], ["N", 0.668, 0.6644, 0.5778], ["N", 0.8319, 0.998, 0.5792], ["N", 0.6669, 0.1633, 0.5779], ["N", 0.8314, 0.4952, 0.5789], ["N", 0.997, 0.8315, 0.5794], ["N", 0.0024, 0.3304, 0.5789], ["Ga", 0.1657, 0.6664, 0.5366], ["Ga", 0.3326, 0.0007, 0.5377], ["Ga", 0.1666, 0.1662, 0.5383], ["Ga", 0.3324, 0.4989, 0.5367], ["Ga", 0.5017, 0.8328, 0.5364], ["Ga", 0.4996, 0.3317, 0.5371], ["Ga", 0.6677, 0.6675, 0.5369], ["Ga", 0.8332, 0.9996, 0.538], ["Ga", 0.6674, 0.1668, 0.537], ["Ga", 0.8329, 0.4995, 0.5376], ["Ga", 0.9993, 0.8335, 0.5378], ["Ga", 0.0006, 0.3329, 0.5374], ["N", 0.0, 0.5, 0.5237], ["N", 0.1667, 0.8333, 0.5237], ["N", 0.0, 0.0, 0.5237], ["N", 0.1667, 0.3333, 0.5237], ["N", 0.3333, 0.6667, 0.5237], ["N", 0.3333, 0.1667, 0.5237], ["N", 0.5, 0.5, 0.5237], ["N", 0.6667, 0.8333, 0.5237], ["N", 0.5, 0.0, 0.5237], ["N", 0.6667, 0.3333, 0.5237], ["N", 0.8333, 0.6667, 0.5237], ["N", 0.8333, 0.1667, 0.5237], ["Ga", 0.0, 0.5, 0.4824], ["Ga", 0.1667, 0.8333, 0.4824], ["Ga", 0.0, 0.0, 0.4824], ["Ga", 0.1667, 0.3333, 0.4824], ["Ga", 0.3333, 0.6667, 0.4824], ["Ga", 0.3333, 0.1667, 0.4824], ["Ga", 0.5, 0.5, 0.4824], ["Ga", 0.6667, 0.8333, 0.4824], ["Ga", 0.5, 0.0, 0.4824], ["Ga", 0.6667, 0.3333, 0.4824], ["Ga", 0.8333, 0.6667, 0.4824], ["Ga", 0.8333, 0.1667, 0.4824], ["N", 0.1667, 0.6667, 0.4689], ["N", 0.3333, 1.0, 0.4689], ["N", 0.1667, 0.1667, 0.4689], ["N", 0.3333, 0.5, 0.4689], ["N", 0.5, 0.8333, 0.4689], ["N", 0.5, 0.3333, 0.4689], ["N", 0.6667, 0.6667, 0.4689], ["N", 0.8333, 1.0, 0.4689], ["N", 0.6667, 0.1667, 0.4689], ["N", 0.8333, 0.5, 0.4689], ["N", 0.0, 0.8333, 0.4689], ["N", 1.0, 0.3333, 0.4689], ["Ga", 0.1667, 0.6667, 0.4276], ["Ga", 0.3333, 1.0, 0.4276], ["Ga", 0.1667, 0.1667, 0.4276], ["Ga", 0.3333, 0.5, 0.4276], ["Ga", 0.5, 0.8333, 0.4276], ["Ga", 0.5, 0.3333, 0.4276], ["Ga", 0.6667, 0.6667, 0.4276], ["Ga", 0.8333, 1.0, 0.4276], ["Ga", 0.6667, 0.1667, 0.4276], ["Ga", 0.8333, 0.5, 0.4276], ["Ga", 0.0, 0.8333, 0.4276], ["Ga", 1.0, 0.3333, 0.4276], ["N", 0.0, 0.5, 0.4141], ["N", 0.1667, 0.8333, 0.4141], ["N", 0.0, 0.0, 0.4141], ["N", 0.1667, 0.3333, 0.4141], ["N", 0.3333, 0.6667, 0.4141], ["N", 0.3333, 0.1667, 0.4141], ["N", 0.5, 0.5, 0.4141], ["N", 0.6667, 0.8333, 0.4141], ["N", 0.5, 0.0, 0.4141], ["N", 0.6667, 0.3333, 0.4141], ["N", 0.8333, 0.6667, 0.4141], ["N", 0.8333, 0.1667, 0.4141], ["Ga", 0.0, 0.5, 0.3728], ["Ga", 0.1667, 0.8333, 0.3728], ["Ga", 0.0, 0.0, 0.3728], ["Ga", 0.1667, 0.3333, 0.3728], ["Ga", 0.3333, 0.6667, 0.3728], ["Ga", 0.3333, 0.1667, 0.3728], ["Ga", 0.5, 0.5, 0.3728], ["Ga", 0.6667, 0.8333, 0.3728], ["Ga", 0.5, 0.0, 0.3728], ["Ga", 0.6667, 0.3333, 0.3728], ["Ga", 0.8333, 0.6667, 0.3728], ["Ga", 0.8333, 0.1667, 0.3728], ["N", 0.1667, 0.6667, 0.3593], ["N", 0.3333, 1.0, 0.3593], ["N", 0.1667, 0.1667, 0.3593], ["N", 0.3333, 0.5, 0.3593], ["N", 0.5, 0.8333, 0.3593], ["N", 0.5, 0.3333, 0.3593], ["N", 0.6667, 0.6667, 0.3593], ["N", 0.8333, 1.0, 0.3593], ["N", 0.6667, 0.1667, 0.3593], ["N", 0.8333, 0.5, 0.3593], ["N", 0.0, 0.8333, 0.3593], ["N", 1.0, 0.3333, 0.3593], ["H", 0.3333, 1.0, 0.3378], ["H", 0.1667, 0.1667, 0.3378], ["H", 0.3333, 0.5, 0.3378], ["H", 0.5, 0.8333, 0.3378], ["H", 0.6667, 0.6667, 0.3378], ["H", 0.6667, 0.1667, 0.3378], ["H", 0.8333, 0.5, 0.3378], ["H", 0.0, 0.8333, 0.3378], ["H", 1.0, 0.3333, 0.3378], ["Ga", 0.0008, 0.5036, 0.9996], ["Ga", 0.1692, 0.835, 0.9994], ["Ga", 0.0031, 0.0055, 0.0021], ["Ga", 0.1687, 0.3342, 0.0013], ["Ga", 0.3309, 0.6646, 0.9973], ["Ga", 0.335, 0.167, 0.0016], ["Ga", 0.4986, 0.5103, 0.0011], ["Ga", 0.6687, 0.8379, 0.9969], ["Ga", 0.503, 0.0016, 0.0025], ["Ga", 0.6673, 0.337, 0.0007], ["Ga", 0.8329, 0.6714, 0.9989], ["Ga", 0.8342, 0.1711, 0.9999], ["N", 0.1679, 0.6686, 0.0127], ["N", 0.3334, 0.9998, 0.0144], ["N", 0.1698, 0.169, 0.0148], ["N", 0.3296, 0.5031, 0.0144], ["N", 0.4994, 0.8293, 0.0122], ["N", 0.4999, 0.3388, 0.0129], ["N", 0.6701, 0.6746, 0.0137], ["N", 0.8341, 0.0041, 0.0134], ["N", 0.668, 0.1714, 0.0146], ["N", 0.8357, 0.506, 0.0132], ["N", 0.0028, 0.8356, 0.0128], ["N", 0.0026, 0.3378, 0.0132], ["Ga", 0.1674, 0.6668, 0.0541], ["Ga", 0.3328, 0.9995, 0.0552], ["Ga", 0.1671, 0.1671, 0.0555], ["Ga", 0.3327, 0.501, 0.0549], ["Ga", 0.5, 0.8312, 0.0539], ["Ga", 0.5003, 0.3344, 0.0546], ["Ga", 0.6678, 0.6687, 0.0544], ["Ga", 0.8323, 0.0001, 0.0544], ["Ga", 0.6673, 0.1677, 0.0551], ["Ga", 0.834, 0.5015, 0.0544], ["Ga", 0.0003, 0.8329, 0.0544], ["Ga", 0.0002, 0.334, 0.0545], ["N", 0.0, 0.5, 0.0683], ["N", 0.1667, 0.8333, 0.0683], ["N", 0.0, 0.0, 0.0683], ["N", 0.1667, 0.3333, 0.0683], ["N", 0.3333, 0.6667, 0.0683], ["N", 0.3333, 0.1667, 0.0683], ["N", 0.5, 0.5, 0.0683], ["N", 0.6667, 0.8333, 0.0683], ["N", 0.5, 0.0, 0.0683], ["N", 0.6667, 0.3333, 0.0683], ["N", 0.8333, 0.6667, 0.0683], ["N", 0.8333, 0.1667, 0.0683], ["Ga", 0.0, 0.5, 0.1096], ["Ga", 0.1667, 0.8333, 0.1096], ["Ga", 0.0, 0.0, 0.1096], ["Ga", 0.1667, 0.3333, 0.1096], ["Ga", 0.3333, 0.6667, 0.1096], ["Ga", 0.3333, 0.1667, 0.1096], ["Ga", 0.5, 0.5, 0.1096], ["Ga", 0.6667, 0.8333, 0.1096], ["Ga", 0.5, 0.0, 0.1096], ["Ga", 0.6667, 0.3333, 0.1096], ["Ga", 0.8333, 0.6667, 0.1096], ["Ga", 0.8333, 0.1667, 0.1096], ["N", 0.1667, 0.6667, 0.1231], ["N", 0.3333, 1.0, 0.1231], ["N", 0.1667, 0.1667, 0.1231], ["N", 0.3333, 0.5, 0.1231], ["N", 0.5, 0.8333, 0.1231], ["N", 0.5, 0.3333, 0.1231], ["N", 0.6667, 0.6667, 0.1231], ["N", 0.8333, 1.0, 0.1231], ["N", 0.6667, 0.1667, 0.1231], ["N", 0.8333, 0.5, 0.1231], ["N", 0.0, 0.8333, 0.1231], ["N", 1.0, 0.3333, 0.1231], ["Ga", 0.1667, 0.6667, 0.1644], ["Ga", 0.3333, 1.0, 0.1644], ["Ga", 0.1667, 0.1667, 0.1644], ["Ga", 0.3333, 0.5, 0.1644], ["Ga", 0.5, 0.8333, 0.1644], ["Ga", 0.5, 0.3333, 0.1644], ["Ga", 0.6667, 0.6667, 0.1644], ["Ga", 0.8333, 1.0, 0.1644], ["Ga", 0.6667, 0.1667, 0.1644], ["Ga", 0.8333, 0.5, 0.1644], ["Ga", 0.0, 0.8333, 0.1644], ["Ga", 1.0, 0.3333, 0.1644], ["N", 0.0, 0.5, 0.1779], ["N", 0.1667, 0.8333, 0.1779], ["N", 0.0, 0.0, 0.1779], ["N", 0.1667, 0.3333, 0.1779], ["N", 0.3333, 0.6667, 0.1779], ["N", 0.3333, 0.1667, 0.1779], ["N", 0.5, 0.5, 0.1779], ["N", 0.6667, 0.8333, 0.1779], ["N", 0.5, 0.0, 0.1779], ["N", 0.6667, 0.3333, 0.1779], ["N", 0.8333, 0.6667, 0.1779], ["N", 0.8333, 0.1667, 0.1779], ["Ga", 0.0, 0.5, 0.2192], ["Ga", 0.1667, 0.8333, 0.2192], ["Ga", 0.0, 0.0, 0.2192], ["Ga", 0.1667, 0.3333, 0.2192], ["Ga", 0.3333, 0.6667, 0.2192], ["Ga", 0.3333, 0.1667, 0.2192], ["Ga", 0.5, 0.5, 0.2192], ["Ga", 0.6667, 0.8333, 0.2192], ["Ga", 0.5, 0.0, 0.2192], ["Ga", 0.6667, 0.3333, 0.2192], ["Ga", 0.8333, 0.6667, 0.2192], ["Ga", 0.8333, 0.1667, 0.2192], ["N", 0.1667, 0.6667, 0.2327], ["N", 0.3333, 1.0, 0.2327], ["N", 0.1667, 0.1667, 0.2327], ["N", 0.3333, 0.5, 0.2327], ["N", 0.5, 0.8333, 0.2327], ["N", 0.5, 0.3333, 0.2327], ["N", 0.6667, 0.6667, 0.2327], ["N", 0.8333, 1.0, 0.2327], ["N", 0.6667, 0.1667, 0.2327], ["N", 0.8333, 0.5, 0.2327], ["N", 0.0, 0.8333, 0.2327], ["N", 1.0, 0.3333, 0.2327], ["H", 0.3333, 1.0, 0.2542], ["H", 0.1667, 0.1667, 0.2542], ["H", 0.3333, 0.5, 0.2542], ["H", 0.5, 0.8333, 0.2542], ["H", 0.6667, 0.6667, 0.2542], ["H", 0.6667, 0.1667, 0.2542], ["H", 0.8333, 0.5, 0.2542], ["H", 0.0, 0.8333, 0.2542], ["H", 1.0, 0.3333, 0.2542], ["O", 0.7263, 0.4829, 0.7698], ["O", 0.2877, 0.627, 0.9576], ["O", 0.405, 0.0001, 0.6712], ["O", 0.0161, 0.0173, 0.9628], ["O", 0.6285, 0.4775, 0.6738], ["O", 0.753, 0.276, 0.6902], ["O", 0.4998, 0.0023, 0.9645], ["Ga", 0.9985, 0.3219, 0.6505], ["Ga", 0.1348, 0.5936, 0.6967], ["O", 0.521, 0.8439, 0.7757], ["Ga", 0.307, 0.354, 0.8893], ["O", 0.1922, 0.1595, 0.9079], ["Ga", 0.834, 0.3545, 0.9454], ["O", 0.2022, 0.4346, 0.9085], ["O", 0.489, 0.627, 0.6715], ["O", 0.8372, 0.1816, 0.6313], ["Ga", 0.8443, 0.7097, 0.7624], ["O", 0.7714, 0.0427, 0.7339], ["O", 0.0814, 0.271, 0.7422], ["Y", 0.2999, 0.4544, 0.8269], ["Ga", 0.0294, 0.0546, 0.8886], ["Ga", 0.3955, 0.2317, 0.7348], ["Ga", 0.2386, 0.3805, 0.7615], ["Ga", 0.9943, 0.9206, 0.8205], ["O", 0.832, 0.6466, 0.6319], ["Y", 0.93, 0.1104, 0.7726], ["O", 0.4922, 0.7701, 0.724], ["Y", 0.7145, 0.8269, 0.7249], ["O", 0.9227, 0.4624, 0.735], ["O", 0.6059, 0.9626, 0.8894], ["O", 0.6246, 0.2892, 0.63], ["O", 0.3317, 0.6685, 0.6272], ["O", 0.3477, 0.9488, 0.7332], ["O", 0.9927, 0.4841, 0.631], ["Ga", 0.4612, 0.997, 0.8787], ["Y", 0.6586, 0.0467, 0.9314], ["Ga", 0.1502, 0.6583, 0.94], ["Y", 0.7271, 0.4313, 0.7149], ["Ga", 0.2717, 0.1631, 0.7942], ["O", 0.2516, 0.0989, 0.757], ["O", 0.422, 0.4148, 0.9203], ["O", 0.4391, 0.4395, 0.8608], ["Y", 0.5768, 0.0512, 0.7541], ["O", 0.9744, 0.5303, 0.7927], ["O", 0.8706, 0.8972, 0.7596], ["Ga", 0.9639, 0.7767, 0.7022], ["Ga", 0.6773, 0.6558, 0.6563], ["O", 0.766, 0.533, 0.8461], ["Ga", 0.3284, 0.8411, 0.6459], ["O", 0.1178, 0.6876, 0.9041], ["O", 0.9203, 0.1382, 0.8873], ["O", 0.6427, 0.659, 0.7616], ["O", 0.8292, 0.1989, 0.9622], ["Ga", 0.3234, 0.4847, 0.942], ["Y", 0.1538, 0.1314, 0.6656], ["Ga", 0.303, 0.0032, 0.7004], ["O", 0.4958, 0.4968, 0.6279], ["O", 0.2385, 0.7642, 0.7777], ["O", 0.3154, 0.1341, 0.9624], ["O", 0.0393, 0.7691, 0.7481], ["Y", 0.6328, 0.5, 0.937], ["O", 0.9868, 0.4439, 0.8691], ["O", 0.0416, 0.7066, 0.8477], ["O", 0.0003, 0.6432, 0.6838], ["Ga", 0.3487, 0.9972, 0.9466], ["O", 0.8166, 0.6932, 0.9601], ["Ga", 0.2154, 0.9125, 0.7636], ["O", 0.4087, 0.3885, 0.7519], ["O", 0.6515, 0.9388, 0.6766], ["O", 0.9107, 0.8886, 0.9101], ["Ga", 0.5146, 0.3498, 0.6469], ["O", 0.7018, 0.8122, 0.6311], ["Ga", 0.614, 0.562, 0.849], ["O", 0.7062, 0.8864, 0.9583], ["O", 0.3347, 0.1917, 0.6978], ["Y", 0.381, 0.8293, 0.8176], ["Ga", 0.5435, 0.1953, 0.8195], ["Ga", 0.9156, 0.6071, 0.8206], ["O", 0.7594, 0.5183, 0.902], ["O", 0.7983, 0.2176, 0.7688], ["O", 0.6834, 0.364, 0.9621], ["O", 0.8158, 0.8103, 0.6801], ["O", 0.5807, 0.8607, 0.8315], ["O", 0.871, 0.9896, 0.8145], ["Ga", 0.0636, 0.6114, 0.7579], ["Ga", 0.557, 0.4773, 0.7794], ["O", 0.3187, 0.8583, 0.86], ["Y", 0.6344, 0.123, 0.6585], ["O", 0.469, 0.0456, 0.7956], ["O", 0.169, 0.2979, 0.8603], ["O", 0.1145, 0.9391, 0.6911], ["O", 0.1643, 0.9771, 0.8037], ["Ga", 0.826, 0.9624, 0.657], ["O", 0.1771, 0.2635, 0.7951], ["O", 0.337, 0.2048, 0.6342], ["O", 0.3099, 0.5497, 0.7785], ["O", 0.5428, 0.1636, 0.8581], ["O", 0.1933, 0.8293, 0.9596], ["O", 0.4407, 0.0462, 0.9143], ["O", 0.7182, 0.733, 0.8649], ["O", 0.881, 0.7403, 0.8031], ["O", 0.9931, 0.513, 0.9594], ["Ga", 0.8561, 0.8676, 0.9465], ["O", 0.5447, 0.5696, 0.8128], ["O", 0.1974, 0.3219, 0.963], ["O", 0.9583, 0.1434, 0.6753], ["O", 0.5644, 0.2413, 0.7366], ["O", 0.4533, 0.2905, 0.804], ["O", 0.7336, 0.3105, 0.8189], ["O", 0.766, 0.2638, 0.9126], ["Ga", 0.1627, 0.6605, 0.8666], ["Y", 0.7567, 0.354, 0.8716], ["Ga", 0.9855, 0.6383, 0.645], ["Ga", 0.0485, 0.3324, 0.8828], ["Ga", 0.3649, 0.7089, 0.7551], ["Y", 0.9102, 0.2596, 0.716], ["O", 0.2564, 0.6104, 0.8405], ["O", 0.1529, 0.7976, 0.6308], ["Ga", 0.8032, 0.3721, 0.7831], ["Y", 0.9074, 0.7173, 0.8822], ["O", 0.0032, 0.9386, 0.8589], ["O", 0.9955, 0.0092, 0.6331], ["Y", 0.6686, 0.7963, 0.798], ["O", 0.1817, 0.3598, 0.6343], ["O", 0.1979, 0.6134, 0.7327], ["O", 0.074, 0.4178, 0.6836], ["O", 0.8067, 0.6664, 0.7223], ["Ga", 0.1779, 0.1624, 0.9462], ["Ga", 0.4808, 0.7792, 0.6861], ["O", 0.4918, 0.9588, 0.6264], ["Ga", 0.356, 0.5339, 0.6439], ["O", 0.296, 0.7275, 0.6779], ["O", 0.4946, 0.5561, 0.9644], ["Y", 0.7456, 0.9398, 0.8613]]}, "definitions": "The barrier for holes is the channel's valence edge less the insulator's, and that for electrons is the insulator's conduction edge less the channel's. By our own rule, the glass's valence edge passes over one filled level for every 20 anions, which in oxides usually puts it 0.2 to 0.7 eV under the highest, and with nitrogen can put it further. Its conduction edge passes over up to as many empty levels that are spread over fewer than ten atoms.", "run_times": ["r²SCAN and HSE06 on the channel's crystal (4 atoms): 11 s on 16 vCPUs (Intel Xeon).", "melt, quench and vibrations of the glass with PET-MAD, 6 runs (115 atoms): 2,493 to 2,581 s each on 4 vCPUs (AMD EPYC).", "r²SCAN relaxation of the glass in the DFT code, 6 runs (115 atoms): 159 to 598 s each on 16 vCPUs (AMD EPYC, Intel Xeon).", "levels of the glass in the DFT code, once with HSE06 and twice with dielectric-dependent PBE0, 6 runs (115 atoms): 374 to 650 s each on 16 vCPUs (AMD EPYC).", "melt and quench of the insulator on the channel with PET-MAD, 10 runs (302 atoms): 751 to 1,780 s each on 16 vCPUs (AMD EPYC, Intel Xeon).", "r²SCAN relaxation of the stack in the DFT code, 10 runs (392 atoms): 358 to 1,134 s each on 16 vCPUs (AMD EPYC, Intel Xeon)."]}